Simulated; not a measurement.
{"formula": "TaCo2Pd", "space_group": "P4/mmm", "property": "optical response and colour of a metal", "method": {"name": "r²SCAN", "program": "dft", "known_error": "In our tests on 21 metals, its reflectance near 633 nm missed the measured one by 4 percentage points in the median, but by 19 to 28 in copper, TiN and AuAl₂, and in an earlier test by 38 in VN."}, "notes": ["The spectrum is that of independent particles, without local fields or spin–orbit coupling. The free electrons' damping isn't calculated, but taken as 0.1 eV. The transitions between bands are smeared by 0.1 eV, and their lifetimes, which would smooth peaks and dips, are left out.", "A reflectance is a flat surface's at normal incidence, and the colour is that of its mirror reflection in daylight. They and ε are means over polarisations. The film is free-standing and has that mean ε, and the sunlight is AM1.5G. The sphere is far smaller than the wavelength, and a value for a range is a mean over photon energy.", "These are the figures of the magnetic order that is given, and can change much with that order. The plasma energy and colour can be far off if the moments are false.", "The lowest plasmon is taken as the first energy at which ε₁ rises through zero with an ε₂ under 2, or under 5 if that zero is sharp. The strongest peak of energy loss can lie far higher. Over 8 eV ε₁ often grazes zero, so the plasmon can be many eV wide, and another zero could have counted. Its energy hasn't been tested against measurement.", "The remaining notes are on the crystal's structure and ground state.", "r²SCAN puts the magnetic metals Cr, Fe and Co too low in energy beside many of their compounds, so one that has been made can seem unstable, most of all where that element is among its competing phases.", "r²SCAN can give a metal moments that are too large, or that the real one lacks, and can choose the wrong order."], "values": {"unscreened_plasma_energy_of_free_electrons_eV": 3.32, "least_unscreened_plasma_energy_over_polarisations_eV": 3.12, "polarisation_of_plasmon_and_onset": "none, as they are those of the mean ε", "lowest_plasmon_eV": 15.68, "interband_onset_eV": null, "reflectance_percent": {"450 nm": 66, "550 nm": 65, "633 nm": 65, "650 nm": 65}, "permittivity_at_633_nm": {"ε1": 20, "ε2": 55}, "interband_ε2": {"0.5 eV": 14, "0.75 eV": 18, "1 eV": 20, "1.25 eV": 27, "1.5 eV": 34, "2 eV": 55, "3 eV": 29, "5 eV": 8.2}, "colour_CIELAB": {"L*": 85, "a*": 1, "b*": 0, "C*": 1}, "sunlight_absorbed_by_an_opaque_piece_percent": 39, "daylight_through_a_10_nm_film_percent": 8, "width_of_hyperbolic_range_eV": 0.0, "absorption_of_a_small_sphere_in_water_um2_per_um3": {"400 to 700 nm": 6.4, "700 to 1350 nm": 1.8}, "mean_interband_ε2_from_800_to_2500_nm": 23}, "structure": {"cell": {"a": 3.807, "c": 3.58}, "sites": [["Ta", "1a", 0, 0, 0], ["Co", "2e", 0, 0.5, 0.5], ["Pd", "1c", 0.5, 0.5, 0]], "relaxed_in": "r²SCAN", "starting_structure": "a calculated one from the Alexandria database"}, "ground_state": {"method": "r²SCAN", "program": "dft", "energy_above_hull_meV_per_atom": 87, "magnetic_order": "ferromagnetic"}, "notes_on_the_results": {"notes": ["The free electrons' plasma energy is 3.32 eV (3.4 across c and 3.1 along c). The mean ε₁ first rises through zero at 0.49 eV, but with an ε₂ of 22 that is too damped to count as a plasmon. The lowest zero that is sharp, or has little loss, is the plasmon at 15.68 eV.", "Up to 8 eV, the mean ε₂ of the transitions between bands has a local peak of 55 at 2.0 eV. It is already over 1 at 0.3 eV, the lowest energy that is looked at, so no onset is given. A clear window, in which it stays under 1 just above the plasmon, is looked for only where the plasmon lies under 5 eV.", "The absorption of a small sphere of it in water has no strong, clear peak between 0.5 and 5 eV, but rises to 66 μm² per μm³ by 5 eV. The sphere's plasmon needs ε₁ near −3.5 and a small ε₂.", "From 2.52 eV to 2.61 eV, ε₁ is negative for one polarisation and positive for another. But to count as hyperbolic it has to be larger in size than ε₂ in both, and no such range is 0.05 eV wide. Within that stretch it comes nearest at 2.56 eV, where ε is 1.1 + 37i across c and −1.3 + 43i along c."]}, "run_times": {"this_property": ["r²SCAN single point with independent-particle optics (4 atoms, 4,056 k-points, 2,028-point k-mesh for the optics, 72 bands, k·p interpolation between the k-points, spin-polarised): 2.7 min on 4 vCPUs (Intel Xeon)."]}}